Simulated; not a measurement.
{"formula": "RaSr3Cl8", "space_group": "I4/mmm", "property": "refractive index and optical absorption", "method": {"name": "r²SCAN+rVV10 by independent particles, moved to HSE06's gap, without excitons, local fields, phonons or spin–orbit coupling", "program": "dft", "known_error": "In our tests on 54 crystals with direct gaps over 1.2 eV, it missed the refractive index measured below the gap by 3% on average, while Abbe numbers were about a quarter too high, and absorption near the edge was often only half the measured."}, "notes": ["The onsets rest on HSE06's gap, which is too narrow in such halides, and leave out excitons, which lower a real edge and so take back part of that error. In our tests on five, that gap lay from 1.5 eV under the measured edge of absorption to 0.3 above it.", "The remaining notes are on the crystal's structure and ground state.", "Nearly all the compounds of Ra from which the hull is built are copies of like elements' compounds, so a missing competing phase is likelier than usual.", "The gap of a halide in r²SCAN+rVV10 is typically 25 to 35% too narrow, by our tests."], "values": {"refractive_index_at_long_wavelengths": 1.7, "electronic_permittivity": 2.89, "refractive_index_at_589_nm": 1.72, "birefringence_at_long_wavelengths": 0.0, "birefringence_at_589_nm": 0.0, "abbe_number": 49, "onset_of_direct_absorption_at_1_per_μm_eV": 6.79, "onset_above_band_gap_eV": 0.29, "onset_of_direct_absorption_at_10_per_μm_eV": 7.39, "direct_absorption_at_589_nm_per_μm": 0, "efficiency_of_an_ideal_solar_cell_0.5_μm_thick_by_direct_absorption_percent": 0.0}, "structure": {"cell": {"a": 7.093, "c": 14.165}, "sites": [["Ra", "2a", 0, 0, 0], ["Sr", "2b", 0, 0, 0.5], ["Sr", "4d", 0, 0.5, 0.25], ["Cl", "16m", 0.2414, 0.2414, 0.371]], "relaxed_in": "r²SCAN+rVV10", "starting_structure": "a guess, made by putting other elements into another crystal's structure, with its cell estimated from like compounds, by learned potentials and a fit to DFT's volumes"}, "ground_state": {"method": "r²SCAN+rVV10", "program": "dft", "energy_above_hull_meV_per_atom": 25, "magnetic_order": "none"}, "notes_on_the_results": {"notes": ["Every transition is moved up by 0.84 eV, which makes the least direct gap 6.50 eV, as in HSE06. That is also its band gap.", "The transition across r²SCAN+rVV10's least direct gap, at Γ, is forbidden or nearly so: its Kane energy 2|p|²/m is under 0.01 eV. The first transition at that point whose mean Kane energy is 1 eV or more lies 0.28 eV higher.", "The polarisations' onsets lie close together: their spread, from where one reaches 1 per μm to where all do, is 0.02 eV.", "Up to 14 eV, the mean ε₂, smoothed by 0.1 eV, has peaks of 6.5 at 9.2 eV and 4.5 at 11.0 eV."]}, "run_times": {"this_property": ["HSE06 single point with band energies (12 atoms, 16 k-points, bands at 4 k-points): 16 s on 16 vCPUs (Intel Xeon).", "r²SCAN+rVV10 single point with independent-particle optics, 2 runs (12 atoms, 75 k-points): 61 s (1 k-point for the optics, 59 empty bands) and 7.6 min (88 empty bands, k·p interpolation between the k-points) on 4 vCPUs (Intel Xeon).", "Together these used 39 vCPU-minutes."]}}